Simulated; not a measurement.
{"formula": "Cs3Fe2F9", "space_group": "P6_3/mmc", "property": "phonon spectrum", "method": {"name": "harmonic phonons by finite displacements in r²SCAN+U", "program": "The DFT code for the forces and phonopy 4.13 for the interpolation, with our own scripts for the force constants and sums", "known_error": "In our tests of r²SCAN on magnetic insulators, mostly with a U, the highest optical frequency at Γ, without any longitudinal shift, was typically 1% from the measured one and at worst 35% (17 crystals), and the entropy, which lacks the spins' part, up to 22% too low (4)."}, "notes": ["The force constants are from frozen waves at 4 distinct wavevectors, on a superlattice that is at least 12 Å across.", "The LO–TO splitting is from Born charges and ε∞ found by perturbation theory with PBEsol+U, on the crystal as relaxed in PBEsol+U, with a U of 3.5 eV on Fe, so the longitudinal modes and the highest frequency are less sure than the rest.", "The optical frequencies at Γ are without the shift of the longitudinal modes.", "The sums over the modes are given whether or not the crystal survives to each temperature, and leave out anharmonicity, thermal expansion and the spins' part.", "An instability between the calculated wavevectors could be missed, as could a weak one to a uniform strain.", "The Debye temperature is that of a Debye spectrum with the same mean frequency, and can lie far from the usual one, which rests on the sound waves.", "The dispersion's lines are in the reciprocal axes of the conventional cell, and run from Γ up to the wave that doubles the primitive cell. A point with * is interpolated, which is least sure for the lowest branches, and can make a real mode imaginary. At ζ = 0 the longitudinal modes have their shift for that direction.", "The remaining notes are on the crystal's structure and ground state.", "In our tests on five chlorides and bromides, the gap in r²SCAN with a U was up to 1.5 eV too narrow. We have tested no fluoride, whose gap may be several eV too narrow.", "r²SCAN+U can choose the wrong magnetic order, or give one to a crystal that really has none."], "caution": "The crystal's structure or ground state is in some doubt; see the notes after the results.", "structure": {"cell": {"a": 6.341, "c": 14.754}, "sites": [["Cs", "2c", "1/3", "2/3", 0.25], ["Cs", "4f", "1/3", "2/3", 0.5688], ["Fe", "4e", 0, 0, 0.1513], ["F", "6h", 0.867, 0.734, 0.25], ["F", "12k", 0.151, 0.302, 0.093]], "relaxed_in": "r²SCAN+U (U = 2.5 eV on Fe)", "starting_structure": "a measured one from the Crystallography Open Database"}, "values": {"has_imaginary_modes": false, "highest_frequency_cm-1": 578, "optical_frequencies_at_gamma_cm-1": [36, 36, 38, 38, 46, 54, 58, 60, 61, 61, 62, 66, 66, 71, 71, 82, 82, 90, 91, 91, 91, 93, 93, 93, 93, 95, 95, 108, 117, 141, 141, 148, 148, 161, 161, 162, 162, 165, 167, 182, 182, 191, 191, 199, 199, 200, 200, 202, 205, 210, 257, 280, 282, 282, 282, 282, 283, 283, 284, 284, 293, 331, 331, 331, 331, 375, 436, 444, 445, 511, 511, 516, 516, 521, 521, 527, 527, 534, 552, 569, 574], "highest_longitudinal_frequency_at_gamma_cm-1": 578, "frequencies_at_zone_boundary_cm-1": {"A": [19, 19, 19, 19, 30, 30, 52, 52, 52, 52, 53, 53, 69, 69, 69, 69, 71, 71, 86, 86, 90, 90, 92, 92, 92, 92, 94, 94, 94, 94, 113, 113, 144, 144, 144, 144, 161, 161, 161, 161, 166, 166, 187, 187, 187, 187, 200, 200, 200, 200, 203, 203, 248, 248, 282, 282, 282, 282, 283, 283, 283, 283, 288, 288, 331, 331, 331, 331, 435, 435, 445, 445, 513, 513, 513, 513, 525, 525, 525, 525, 554, 554, 572, 572], "M": [41, 41, 42, 43, 44, 47, 48, 50, 52, 53, 57, 62, 62, 64, 65, 66, 68, 77, 79, 85, 88, 91, 92, 92, 94, 94, 95, 100, 104, 108, 116, 126, 142, 148, 151, 155, 161, 161, 161, 163, 170, 172, 179, 180, 189, 190, 197, 198, 200, 205, 206, 210, 214, 254, 268, 283, 284, 284, 284, 288, 291, 291, 302, 305, 330, 330, 342, 350, 367, 387, 436, 440, 510, 516, 520, 522, 528, 530, 534, 542, 542, 562, 563, 576], "L": [42, 42, 43, 43, 44, 44, 49, 49, 51, 51, 62, 62, 62, 62, 66, 66, 71, 71, 82, 82, 91, 91, 93, 93, 93, 93, 95, 95, 106, 106, 122, 122, 145, 145, 153, 153, 162, 162, 162, 162, 171, 171, 184, 184, 187, 187, 195, 195, 198, 198, 212, 212, 234, 234, 281, 281, 284, 284, 284, 284, 291, 291, 304, 304, 330, 330, 346, 346, 378, 378, 438, 438, 513, 513, 525, 525, 525, 525, 533, 533, 561, 561, 566, 566]}, "dispersion_cm-1": {"(ζ, 0, 0)": {"ζ = 0": [0, 0, 0, 36, 36, 38, 38, 46, 54, 58, 60, 61, 61, 62, 66, 68, 71, 71, 82, 82, 90, 91, 91, 91, 93, 93, 93, 93, 95, 108, 117, 123, 141, 141, 148, 154, 161, 161, 162, 162, 165, 167, 182, 182, 191, 191, 199, 199, 200, 202, 202, 205, 210, 257, 280, 282, 282, 282, 283, 283, 283, 283, 293, 294, 331, 331, 331, 334, 375, 436, 444, 445, 511, 511, 516, 516, 521, 521, 527, 534, 552, 569, 574, 578], "ζ = 1/4*": [24, 24, 36, 40, 42, 43, 46, 48, 52, 53, 60, 62, 63, 65, 66, 67, 68, 69, 74, 82, 86, 90, 92, 94, 94, 96, 98, 99, 102, 112, 115, 121, 142, 146, 148, 154, 161, 161, 162, 163, 168, 169, 181, 185, 189, 191, 198, 198, 199, 201, 203, 210, 210, 256, 270, 283, 283, 283, 284, 287, 288, 290, 299, 299, 330, 331, 338, 341, 371, 408, 440, 443, 510, 515, 516, 521, 527, 527, 533, 533, 548, 565, 567, 578], "ζ = 1/2": [41, 41, 42, 43, 44, 47, 48, 50, 52, 53, 57, 62, 62, 64, 65, 66, 68, 77, 79, 85, 88, 91, 92, 92, 94, 94, 95, 100, 104, 108, 116, 126, 142, 148, 151, 155, 161, 161, 161, 163, 170, 172, 179, 180, 189, 190, 197, 198, 200, 205, 206, 210, 214, 254, 268, 283, 284, 284, 284, 288, 291, 291, 302, 305, 330, 330, 342, 350, 367, 387, 436, 440, 510, 516, 520, 522, 528, 530, 534, 542, 542, 562, 563, 576]}, "(ζ, ζ, 0)": {"ζ = 0": [0, 0, 0, 36, 36, 38, 38, 46, 54, 58, 60, 61, 61, 62, 66, 68, 71, 71, 82, 82, 90, 91, 91, 91, 93, 93, 93, 93, 95, 108, 117, 123, 141, 141, 148, 154, 161, 161, 162, 162, 165, 167, 182, 182, 191, 191, 199, 199, 200, 202, 202, 205, 210, 257, 280, 282, 282, 282, 283, 283, 283, 283, 293, 294, 331, 331, 331, 334, 375, 436, 444, 445, 511, 511, 516, 516, 521, 521, 527, 534, 552, 569, 574, 578], "ζ = 1/3*": [41, 41, 46, 46, 49, 51, 57, 58, 58, 58, 58, 59, 59, 60, 60, 60, 64, 76, 79, 85, 88, 88, 92, 94, 94, 95, 95, 102, 105, 105, 117, 127, 145, 145, 153, 153, 159, 159, 164, 164, 171, 173, 179, 184, 184, 195, 195, 200, 203, 203, 208, 208, 210, 254, 268, 284, 284, 288, 289, 289, 291, 291, 299, 299, 329, 329, 348, 348, 366, 383, 435, 439, 512, 512, 528, 528, 531, 533, 533, 533, 557, 557, 561, 562], "ζ = 1/2": [41, 41, 42, 43, 44, 47, 48, 50, 52, 53, 57, 62, 62, 64, 65, 66, 68, 77, 79, 85, 88, 91, 92, 92, 94, 94, 95, 100, 104, 108, 116, 126, 142, 148, 151, 155, 161, 161, 161, 163, 170, 172, 179, 180, 189, 190, 197, 198, 200, 205, 206, 210, 214, 254, 268, 283, 284, 284, 284, 288, 291, 291, 302, 305, 330, 330, 342, 350, 367, 387, 436, 440, 510, 516, 520, 522, 528, 530, 534, 542, 542, 562, 563, 576]}, "(0, 0, ζ)": {"ζ = 0": [0, 0, 0, 36, 36, 38, 38, 46, 54, 58, 60, 61, 61, 66, 66, 71, 71, 75, 82, 90, 90, 91, 91, 91, 93, 93, 93, 93, 95, 95, 108, 117, 141, 141, 148, 148, 161, 161, 162, 162, 165, 167, 182, 182, 191, 191, 199, 199, 200, 200, 202, 205, 238, 257, 280, 282, 282, 282, 282, 283, 283, 283, 283, 293, 331, 331, 331, 331, 430, 436, 444, 445, 511, 511, 516, 516, 521, 521, 527, 527, 552, 556, 569, 574], "ζ = 1/4*": [9, 9, 16, 28, 28, 42, 45, 45, 54, 54, 58, 58, 66, 67, 67, 70, 70, 74, 83, 89, 90, 90, 92, 92, 93, 93, 93, 93, 94, 94, 110, 116, 142, 142, 147, 147, 161, 161, 161, 161, 166, 166, 183, 183, 190, 190, 199, 199, 200, 200, 202, 204, 241, 254, 282, 282, 282, 282, 283, 283, 283, 283, 283, 292, 331, 331, 331, 331, 432, 436, 444, 445, 511, 511, 515, 515, 523, 523, 527, 527, 552, 555, 570, 573], "ζ = 1/2": [19, 19, 19, 19, 30, 30, 52, 52, 52, 52, 53, 53, 69, 69, 69, 69, 71, 71, 86, 86, 90, 90, 92, 92, 92, 92, 94, 94, 94, 94, 113, 113, 144, 144, 144, 144, 161, 161, 161, 161, 166, 166, 187, 187, 187, 187, 200, 200, 200, 200, 203, 203, 248, 248, 282, 282, 282, 282, 283, 283, 283, 283, 288, 288, 331, 331, 331, 331, 435, 435, 445, 445, 513, 513, 513, 513, 525, 525, 525, 525, 554, 554, 572, 572]}}, "density_of_states": {"bin_width_cm-1": 40, "percent_of_modes": [3, 20, 14, 6, 15, 5, 2, 11, 5, 2, 2, 1, 3, 8, 4]}, "mean_frequency_cm-1": 222, "mean_frequency_by_element_cm-1": {"Cs": 63, "Fe": 272, "F": 264}, "debye_temperature_of_the_mean_frequency_K": 425, "widest_gap_cm-1": 65, "branch_groups": [{"branches": 32, "range_cm-1": [0, 127], "kinetic_energy_percent": {"Cs": 56, "F": 33, "Fe": 11}}, {"branches": 22, "range_cm-1": [141, 257], "kinetic_energy_percent": {"F": 87, "Fe": 12}}, {"branches": 10, "range_cm-1": [268, 305], "kinetic_energy_percent": {"F": 84, "Fe": 16}}, {"branches": 4, "range_cm-1": [329, 350], "kinetic_energy_percent": {"F": 96}}, {"branches": 4, "range_cm-1": [366, 445], "kinetic_energy_percent": {"F": 79, "Fe": 21}}, {"branches": 12, "range_cm-1": [510, 578], "kinetic_energy_percent": {"F": 74, "Fe": 26}}], "zero_point_energy_meV_per_atom": 41.2, "vibrational_free_energy_meV_per_atom": {"50 K": 40, "100 K": 36, "200 K": 16, "298 K": -13, "600 K": -142, "1000 K": -371}, "vibrational_entropy_J_per_K_mol_atoms": {"50 K": 5.1, "100 K": 12.5, "200 K": 24.1, "298 K": 32.4, "600 K": 48.6, "1000 K": 61.1}, "isochoric_heat_capacity_J_per_K_mol_atoms": {"50 K": 7.8, "100 K": 13.7, "200 K": 19.5, "298 K": 22.0, "600 K": 24.1, "1000 K": 24.6}, "isochoric_specific_heat_at_298_K_J_per_g_K": 0.451, "mean_on_site_force_constant_N_per_m": {"Cs": 36, "Fe": 352, "F": 103}, "rms_displacement_along_one_axis_at_298_K_Å": {"Cs": 0.144, "Fe": 0.119, "F": 0.148}, "rms_displacement_along_one_axis_at_0_K_Å": {"Cs": 0.048, "Fe": 0.046, "F": 0.071}, "rms_displacement_by_axis_at_298_K_Å": {"Cs": {"c": 0.157, "perpendicular to c": 0.138}, "Fe": {"c": 0.12, "perpendicular to c": 0.118}, "F": {"c": 0.145, "perpendicular to c": 0.149}}}, "ground_state": {"method": "r²SCAN+U", "program": "dft", "energy_above_hull_meV_per_atom": 0, "magnetic_order": "antiferromagnetic", "kind_of_order_is_decided_in_this_method": false}, "notes_on_the_results": {"notes": ["The zone's boundary is listed only where a wave doubles the cell. The softest mode there has 60% of its kinetic energy on Cs, 25% on F and 16% on Fe, and moves the atoms mostly perpendicular to c.", "The forces are those of its calculated antiferromagnetic order at 0 K.", "The remaining notes are on the crystal's structure and ground state.", "The magnetic order is undecided, since the lowest states are too close to rank with confidence."]}, "run_times": {"this_property": ["r²SCAN+U single point (28 atoms, 32 k-points, spin-polarised): 59 s on 4 vCPUs (AMD EPYC).", "r²SCAN+U single point, 44 runs (spin-polarised): from 23 s (28 atoms, 32 k-points) to 63 s (56 atoms, 16 k-points) on 16 vCPUs (AMD EPYC), summing to 32 min.", "PBEsol+U single point (28 atoms, 32 k-points, spin-polarised): 27 s on 4 vCPUs (AMD EPYC).", "PBEsol+U single point (28 atoms, 108 k-points, spin-polarised): 17 s on 16 vCPUs (AMD EPYC).", "PBEsol+U relaxation (28 atoms, 32 k-points, spin-polarised, 7 steps): 24 s on 16 vCPUs (AMD EPYC).", "PBEsol+U single point with band energies, 2 runs (28 atoms, 108 k-points, spin-polarised): 22 s (bands at 12 k-points) and 42 s (bands at 41 k-points) on 16 vCPUs (AMD EPYC).", "PBEsol+U DFPT permittivity and Born charges with their ground state (28 atoms, 32 k-points, further k-points of its own for the field's response, spin-polarised): 50 s on 16 vCPUs (AMD EPYC).", "phonopy, phonon spectrum and thermal properties from given force constants (28 atoms): 7 s on 4 vCPUs (AMD EPYC).", "phonopy, phonon density of states from given force constants (28 atoms): 5 s on 4 vCPUs (AMD EPYC).", "phonopy, phonon dispersion from given force constants (28 atoms): 3 s on 4 vCPUs (AMD EPYC).", "Together these used 9.4 vCPU-hours."]}}